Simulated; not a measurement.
{"formula": "Gd2TeS2", "space_group": "P-3m1", "property": "magnetic ordering temperature, exchange couplings and magnons", "method": {"name": "r²SCAN+rVV10 fit to collinear orders' energies, with a classical Monte Carlo", "program": "The DFT code and UppASD 6.0.2", "known_error": "Our tests had too few crystals with such spins to give its error."}, "notes": ["The couplings are from the energies of collinear orders, with the relaxed crystal held. 20 runs were made, in cells of up to 20 atoms. The k-meshes have 24 to 75 points.", "The magnons are from linear spin-wave theory without anisotropy.", "The Curie–Weiss temperature is much rougher than an ordering temperature, and can have the wrong sign where couplings compete.", "A coupling's neighbours are the number of such pairs that an atom of its first site has, on average.", "With the same couplings, quantum spins S would have mean-field and Curie–Weiss temperatures (S + 1)/S times as large as these classical ones.", "The model leaves out the spins' dipolar energy, which matters where they order at a few kelvin.", "The values leave out spin–orbit coupling.", "The remaining notes are on the crystal's structure and ground state.", "The gap in r²SCAN+rVV10 is typically 20 to 30% too narrow, by our tests.", "With spin–orbit coupling a gap in r²SCAN+rVV10 is usually too narrow, so it needn't be nearer the real one than the gap without.", "r²SCAN+rVV10 can choose the wrong magnetic order, or give one to a crystal that really has none."], "caution": "Some of these results are doubtful; see the notes after them.", "structure": {"cell": {"a": 4.51, "c": 7.633}, "sites": [["Gd", "2d", "1/3", "2/3", 0.2673], ["Te", "1a", 0, 0, 0], ["S", "2d", "1/3", "2/3", 0.6347]], "relaxed_in": "r²SCAN+rVV10", "starting_structure": "a calculated one from the Open Quantum Materials Database"}, "values": {"neel_temperature_K": 6.4, "mean_field_temperature_K": 10, "curie_weiss_temperature_K": -15, "model_keeps_the_order": true, "magnon_bandwidth_meV": 1.1, "fastest_magnon_speed_km_per_s": 0.54, "slowest_magnon_speed_km_per_s": 0.33, "mean_spins_with_what_they_induce_μB": {"Gd": 7.0}, "chief_couplings": [{"pair": "Gd–Gd", "distance_Å": 4.4, "neighbours": 3, "spins": "33% opposed", "J_meV": 0.26}, {"pair": "Gd–Gd", "distance_Å": 4.51, "neighbours": 6, "spins": "67% opposed", "J_meV": -0.19}, {"pair": "Gd–Gd", "distance_Å": 4.84, "neighbours": 3, "spins": "33% opposed", "J_meV": -0.35}, {"pair": "Gd–Gd", "distance_Å": 6.3, "neighbours": 3, "spins": "opposed", "J_meV": -0.08}, {"pair": "Gd–Gd", "distance_Å": 6.62, "neighbours": 3, "spins": "opposed", "J_meV": -0.71}]}, "ground_state": {"method": "r²SCAN+rVV10", "program": "dft", "energy_above_hull_meV_per_atom": 2, "magnetic_order": "antiferromagnetic"}, "notes_on_the_results": {"notes": ["They are fitted to E = −Σ J e·e over pairs of unit vectors, so a positive J favours parallel spins. There are 7 couplings, out to 7.8 Å, which take in those of longer bonds. Of the couplings, 2 are too small to tell from none, and taken as none. The fit misses the energies by 0.03 meV per spin, where those energies span 3.8 meV per spin.", "All of one atom's couplings add up to: Gd +2.66 meV. In such a sum each counts as positive where it favours this order. In the model, parallel spins lie 3.2 meV per spin above this order, with the structure held.", "In the model this order is stable against every small turn, so no spiral, canting or other order lies lower.", "Couplings that oppose this order cancel 33% of those that favour it. The Monte Carlo's figure is sensitive to errors in that share."]}, "run_times": {"this_property": ["r²SCAN+rVV10 single point, 11 runs (spin-polarised): from 9 s (5 atoms, 75 k-points) to 23 s (10 atoms, 45 k-points) on 4 vCPUs (Intel Xeon), summing to 3.0 min.", "r²SCAN+rVV10 single point, 9 runs (20 atoms, spin-polarised): from 4 s (24 k-points) to 24 s (3×3×3 k-mesh) on 16 vCPUs, summing to 2.2 min.", "UppASD, classical Heisenberg Monte Carlo temperature scan with the model's ground state and spin waves (4 spins and 36 couplings per cell, supercells of some thousands of spins): 21 s on 16 vCPUs (AMD EPYC).", "Together these used 53 vCPU-minutes."]}}